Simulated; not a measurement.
{"material": "amorphous Al₅₄La₄₆ oxynitride with 14% N", "nominal_atomic_percent": {"Al": 22.48, "La": 19.15, "N": 8.17, "O": 50.19}, "how_its_cells_were_made": "The learned potential PET-MAD-S 1.6 cooled 6 melts of about 102 atoms (starting temperature 3700 to 4000 K) at 81 to 88 K/ps, with its pressure corrected to DFT's, to 45% of their starting temperature, and then to 300 K in a few ps. VASP, in r²SCAN+rVV10 without spin, then relaxed each glass's atoms and volume at 0 K. Springs kept the hot anions from pairing. So fast a quench leaves more disorder than a real glass has, and the composition may really crystallise or unmix.", "cells": 6, "density": {"method": "The volume that VASP's r²SCAN+rVV10 gave after the learned potential's quench.", "known_error": "It was 4% from the measured density (root mean square) in 45 oxide glasses and dense films.", "g_per_cm3": 4.86}, "thermal_conductivity": {"method": "Calculated by the harmonic theory of Allen and Feldman, in r²SCAN+rVV10 without spin, by our plane-wave PAW DFT code. That relaxed each cell's atoms again at its volume, to 0.003 eV/Å, and found its force constants by perturbation theory, at 500 eV and Γ. They were interpolated to 4×4×4 wavevectors, with the long-ranged forces of the Born charges. A mode's diffusivity sums its couplings to the others by the heat flux, and we gave that sum's delta function a Gaussian's standard deviation of 1.1 meV, which is four spacings of the lower half of the modes. The modes have Bose–Einstein statistics, and the structure is frozen at every temperature. Anharmonicity, the long free paths of sound waves, any electrons' heat and a film's interfaces are left out.", "known_error": "It usually reads low, and it failed its check on films. For about 55 bulk oxide glasses at room temperature, it gave a median 0.8 of the measured value, and 0.65 to 1.1 for eight in ten. About a quarter of those were measured as diffusivities, which we multiplied by our own heat capacities. For 19 oxide and nitride films the median was 0.8 too, but that range was 0.5 to 1.6, and it predicted the changes between one laboratory's films no better than assuming none. In–Zn and In–Ga–Zn oxides read 0.45 to 0.75, and no oxide of Hf or Zr could be checked. Other temperatures are nearly unchecked, and the cold values can be much lower still, as Si₃N₄'s was at 100 K.", "numerical_tests": "In tests on three to fourteen oxide cells each, other k-points, a higher cutoff or HSE06 moved the value at 300 K by under 2%. Twice the atoms moved Al₂O₃'s by 2%, and SiO₂'s by −1 ± 8%. VASP's force constants, with our own sum, agreed within 3% in two cells.", "cautions": ["Some of these results are doubtful; see the notes after them."], "at_300_k_w_per_m_k": 0.776, "its_standard_error_over_the_cells": 0.01, "by_cell_at_300_k_w_per_m_k": {"1": 0.792, "2": 0.79, "3": 0.727, "4": 0.758, "5": 0.796, "6": 0.793}, "thermal_diffusivity_at_300_k_mm2_per_s": 0.365, "by_temperature_w_per_m_k": {"100 K": 0.378, "150 K": 0.532, "200 K": 0.643, "250 K": 0.721, "300 K": 0.776, "400 K": 0.846, "500 K": 0.884, "600 K": 0.908}, "notes_on_the_results": {"cautions": ["In cells 4 and 5, some interpolated modes away from Γ are imaginary, and are left out."]}}, "minimum_thermal_conductivity": {"method": "Cahill and Pohl's formula, for comparison, with the speeds of sound from Voigt's averages of VASP's r²SCAN+rVV10 elastic constants. For those a learned potential proposed how the ions follow a strain.", "known_error": "For about 75 oxides and nitrides, the value at 300 K was a median 1.0 times the measured one, and 0.7 to 1.6 for eight in ten. Such cells' Young's moduli average about a fifth under the measured ones, so the speeds are probably a tenth low.", "longitudinal_and_transverse_speeds_km_per_s": [5.28, 2.7], "at_300_k_w_per_m_k": 0.9, "at_high_temperature_w_per_m_k": 1.0}, "thermodynamics": {"method": "Our harmonic sums over the same r²SCAN+rVV10 modes of our DFT code, at constant volume.", "known_error": "They weren't checked against measurements. They leave out anharmonicity, expansion, the glass transition and the configurational entropy.", "heat_capacity_j_per_g_k": {"100 K": 0.184, "150 K": 0.273, "200 K": 0.343, "250 K": 0.397, "300 K": 0.438, "400 K": 0.492, "500 K": 0.523, "600 K": 0.543}, "vibrational_entropy_at_300_k_j_per_k_and_mole_of_atoms": 19.7, "zero_point_energy_mev_per_atom": 71.8}, "vibrations": {"method": "Our sums over the same harmonic r²SCAN+rVV10 modes and Allen–Feldman diffusivities of our DFT code, with the cells pooled. A participation ratio is 1 where all atoms share a mode's energy equally.", "known_error": "They weren't checked against measurements. In four cells of various glasses, VASP's wavenumbers agreed within about 5 cm⁻¹ (root mean square). So small a cell describes the lowest band poorly, and overstates a localised mode's participation ratio.", "columns": ["per cent of the modes", "their mean diffusivity in mm²/s", "per cent of the conductivity at 300 K", "their mean participation ratio at Γ", "per cent of the infrared intensity at Γ, by the Born charges of every cell"], "by_wavenumber_per_cm": {"0 to 50": [2.0, 0.816, 6.1, 0.14, 0.4], "50 to 100": [8.2, 0.469, 14.2, 0.18, 1.5], "100 to 150": [9.2, 0.382, 12.7, 0.25, 3.7], "150 to 200": [8.1, 0.354, 10.0, 0.38, 6.3], "200 to 250": [8.1, 0.358, 9.8, 0.45, 6.9], "250 to 300": [7.9, 0.371, 9.4, 0.43, 6.9], "300 to 350": [7.6, 0.391, 9.1, 0.42, 6.1], "350 to 400": [7.1, 0.395, 8.0, 0.4, 8.0], "400 to 450": [6.1, 0.391, 6.4, 0.41, 7.0], "450 to 500": [4.9, 0.362, 4.4, 0.37, 4.7], "500 to 550": [4.2, 0.262, 2.5, 0.28, 4.2], "550 to 600": [3.6, 0.208, 1.5, 0.25, 4.7], "600 to 650": [4.3, 0.184, 1.5, 0.22, 6.9], "650 to 700": [4.1, 0.162, 1.1, 0.19, 7.8], "700 to 750": [4.4, 0.181, 1.2, 0.18, 8.8], "750 to 800": [4.3, 0.188, 1.1, 0.18, 7.5], "800 to 850": [3.3, 0.196, 0.7, 0.13, 5.3], "850 to 900": [1.9, 0.166, 0.3, 0.07, 2.5], "900 to 950": [0.7, 0.056, 0.0, 0.04, 0.9], "950 to 1000": [0.1, 0.008, 0.0, 0.02, 0.2]}}, "dielectric_response": {"method": "Perturbation theory in r²SCAN+rVV10 by our DFT code, on a shifted 2×2×2 mesh, with the ions' part from the harmonic modes at Γ. One soft mode can dominate that part in a cell, so these are medians over every cell.", "known_error": "These weren't themselves checked against measurements. In 356 oxide cells both constants were a median 2% above those of a method in VASP, whose static constant erred by about 25% against measured oxides. That one was 1.6 to 1.8 times too high for five of nine films with much La or Zr, and only 0.4 to 0.6 of the four highest measured constants, those of Nb₂O₅, SrTa₂O₆, LaLuO₃ and a bismuth borate.", "electronic_dielectric_constant": 3.84, "static_dielectric_constant": 17.8, "mean_born_charges_e": {"Al": 2.59, "La": 3.99, "N": -2.56, "O": -2.27}}, "run_times": ["r²SCAN+rVV10 relaxation, perturbation theory with a field and Allen–Feldman sums in our DFT code, 6 runs (101 to 103 atoms): 505 to 695 s each on 16 vCPUs (AMD EPYC)."]}